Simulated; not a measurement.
{"formula": "K3Ga2(PO4)3", "space_group": "Pna2_1", "property": "band gap", "method": {"name": "HSE06, without phonons or spin–orbit coupling, but for the values that name the coupling", "program": "dft", "known_error": "In our tests on crystals other than halides to which it gave 4 to 6 eV, HSE06 missed 14 measured band gaps by 0.4 eV on average, nearly always too narrow, and 28 edges of absorption by as much, either way."}, "structure": {"cell": {"a": 8.697, "b": 17.047, "c": 8.424}, "sites": [["K", "4a", 0.0084, 0.098, 0], ["K", "4a", 0.0478, 0.8527, 0.0281], ["K", "4a", 0.1804, 0.4902, 0.726], ["Ga", "4a", 0.1319, 0.3321, 0.1839], ["Ga", "4a", 0.1535, 0.6595, 0.197], ["P", "4a", 0.1517, 0.2853, 0.837], ["P", "4a", 0.2043, 0.6867, 0.8282], ["P", "4a", 0.2379, 0.9974, 0.7565], ["O", "4a", 0.0312, 0.29, 0.701], ["O", "4a", 0.0355, 0.6576, 0.8133], ["O", "4a", 0.0602, 0.2955, 0.9944], ["O", "4a", 0.0933, 0.0353, 0.6937], ["O", "4a", 0.1209, 0.556, 0.2319], ["O", "4a", 0.1822, 0.1333, 0.2509], ["O", "4a", 0.209, 0.1987, 0.8406], ["O", "4a", 0.2098, 0.7728, 0.7652], ["O", "4a", 0.219, 0.4268, 0.1438], ["O", "4a", 0.2214, 0.8435, 0.3134], ["O", "4a", 0.2318, 0.9715, 0.9276], ["O", "4a", 0.2366, 0.6931, 0.0091]], "relaxed_in": "r²SCAN", "starting_structure": "a measured one from the Crystallography Open Database"}, "values": {"band_gap_eV": 5.77, "gap_type": "direct", "valence_top_at": "Γ", "conduction_bottom_at": "Γ", "least_direct_gap_eV": 5.77, "band_gap_with_spin_orbit_eV": 5.77}, "ground_state": {"method": "r²SCAN", "program": "dft", "energy_above_hull_meV_per_atom": 0, "band_gap_eV": 4.6, "magnetic_order": "none"}, "notes_on_the_results": {"notes": ["Spin–orbit coupling doesn't change the gap in r²SCAN on this structure, and so is taken not to change HSE06's."]}, "run_times": {"this_property": ["HSE06 single point with band energies (80 atoms, 4 k-points, bands at 6 k-points): 2.6 min on 32 vCPUs (Intel Xeon).", "r²SCAN+SOC single point with band energies (80 atoms, 8 k-points, with a search for the band edges over many further k-points): 19 min on 16 vCPUs (Intel Xeon).", "Together these used 6.5 vCPU-hours.", "Of these, the runs added for a study of the band edges with spin–orbit coupling (methods run: r²SCAN+SOC) used 5.1 vCPU-hours.", "A calculation may also rest on runs that weren't added for it."]}}